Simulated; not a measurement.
{"formula": "IrZn2", "space_group": "Pnma", "property": "plasma frequency and Fermi velocity", "method": {"name": "r²SCAN", "program": "The DFT code and BoltzTraP2 26.3.1", "known_error": "In our tests on 28 metals, its plasma frequencies missed the measured ones by 13% in the median and were mostly too high, most of all in the magnets Fe and FeSn, at 1.7 and 2.6 times the measured."}, "notes": ["BoltzTraP2 interpolated the bands from 539 irreducible k-points. The sums over the Fermi surface are at 300 K, without spin–orbit coupling. The plasma frequency is Drude's, unscreened. All electrons are taken to have one mean free path λ, which isn't calculated. Correlations that make electrons heavier are left out."], "caution": "The crystal's structure or ground state is in some doubt; see the notes after the results.", "structure": {"cell": {"a": 5.151, "b": 4, "c": 7.955}, "sites": [["Ir", "4c", 0.1409, 0.25, 0.1205], ["Zn", "4c", 0.1404, 0.25, 0.7826], ["Zn", "4c", 0.1419, 0.25, 0.4486]], "relaxed_in": "r²SCAN", "starting_structure": "a calculated one from the Alexandria database"}, "values": {"plasma_frequency_eV": 4.64, "rms_fermi_velocity_1e5_m_per_s": 6.14, "resistivity_times_mean_free_path_1e-16_ohm_m2": 14.5, "lowest_plasma_frequency_eV": 3.51, "highest_plasma_frequency_eV": 5.84, "resistivity_times_mean_free_path_along_best_axis_1e-16_ohm_m2": 10.0, "resistivity_times_mean_free_path_along_worst_axis_1e-16_ohm_m2": 22.5}, "ground_state": {"method": "r²SCAN", "program": "dft", "energy_above_hull_meV_per_atom": 36, "magnetic_order": "none"}, "notes_on_the_results": {"notes": ["The plasma frequency is 5.84 eV along b, 4.28 along c and 3.51 along a, with a root mean square of 4.64. On their own k-mesh, these sums have 0.30 states per eV and atom at the Fermi level.", "The resistivity times λ is 10.0 × 10⁻¹⁶ Ω m² along b, 16.0 along c and 22.5 along a, with a harmonic mean of 14.5.", "The remaining notes are on the crystal's structure and ground state.", "Another structure of this formula, one from OQMD in space group Cmcm, lies 30 meV per atom below the crystal."]}, "run_times": {"this_property": ["r²SCAN single point with band energies, 5 runs (12 atoms, 280 k-points): from 9 s to 30 s (both of those: bands at 320 k-points) on 16 vCPUs, summing to 83 s.", "BoltzTraP2, band interpolation and Boltzmann transport, 3 runs (12 atoms): from 5 s (5 bands, 92 irreducible k-points) to 6 s (6 bands, 230 irreducible k-points) on 4 vCPUs (AMD EPYC), summing to 16 s.", "Together these used 23 vCPU-minutes."]}}